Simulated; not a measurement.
{"formula": "CdSnAsP", "space_group": "I2_12_12_1", "property": "band gap under pressure", "method": {"name": "r²SCAN+rVV10, from cells of slightly less and more volume with the shape and atoms relaxed, at 0 K", "program": "dft", "known_error": "In our tests of r²SCAN on nine mostly stiff crystals without moments, the gap's dE/d ln V was on average 1.0 eV from the measured one and its dE/dP 7 meV per GPa, though a soft crystal's error per GPa can be many times that."}, "notes": ["The slopes leave out spin–orbit coupling, which can change them."], "caution": "The crystal's structure or ground state is in some doubt; see the notes after the results.", "structure": {"cell": {"a": 5.97, "b": 6.038, "c": 11.778}, "sites": [["Cd", "4c", 0, 0.25, 0.1158], ["Sn", "4c", 0, 0.25, 0.6238], ["As", "4a", 0.2478, 0, 0.25], ["P", "4b", 0.25, 0.5122, 0]], "relaxed_in": "r²SCAN+rVV10", "starting_structure": "a calculated one, made by putting other elements into a structure from the Materials Project or the Crystallography Open Database and relaxing it with the learned potential PET-OMat"}, "values": {"gap_slope_with_pressure_meV_per_GPa": 73.6, "gap_slope_with_log_volume_eV": -4.59, "least_direct_gap_slope_with_log_volume_eV": -4.59, "hydrostatic_bulk_modulus_GPa": 62.4}, "ground_state": {"method": "r²SCAN+rVV10", "program": "dft", "energy_above_hull_meV_per_atom": 4, "band_gap_eV": 0.39, "band_gap_with_spin_orbit_eV": 0.36, "magnetic_order": "none"}, "notes_on_the_results": {"notes": ["With 1% less and more volume (steps of 0.01 in ln V), and the shape and atoms relaxed, the pressure changes by +0.64 and −0.61 GPa, which is a bulk modulus of 62.4 GPa. Each 1% of volume changes a by 0.35%, b by 0.31% and c by 0.34%.", "The r²SCAN+rVV10 gap changes by +46 meV when squeezed and by −46 meV when stretched, so dE/d ln V is −4.59 eV and dE/dP is 73.6 meV per GPa.", "The gap stays direct, so the least direct gap has nearly the same slope.", "The remaining notes are on the crystal's structure and ground state.", "In r²SCAN+rVV10, a gap as narrow as this crystal's is often half the real one, or less."]}, "run_times": {"this_property": ["r²SCAN+rVV10 relaxation in a fixed cell, 6 runs (8 atoms, 200 k-points): from 17 s (1 step) to 69 s (5 steps) on 16 vCPUs, summing to 3.3 min.", "r²SCAN+rVV10 single point with band energies, 3 runs (8 atoms, 135 k-points, bands at 35 k-points): 18 to 42 s each on 4 vCPUs (AMD EPYC), summing to 1.7 min.", "Together these used 60 vCPU-minutes."]}}